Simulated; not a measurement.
{"formula": "Y3IrCu2Al3", "space_group": "P-62m", "property": "surface energy and work function", "of": {"face": "(1 0 -1 0)", "termination": "Y, with Cu at 0.51 Å beneath it as cut"}, "method": {"name": "r²SCAN on a slab", "program": "dft", "known_error": "In our r²SCAN tests, work functions were 0.2 eV too low on average and up to 0.7 (37 faces of 16 crystals), and five elements' mean surface energies within 21% of measurement; compounds' are untested."}, "notes": ["The surface stress is rough: in our test on one face of a metal, it went from 0.8 to 1.9 N/m with the mesh and the thickness.", "The cut breaks 13.9 Y–Al (3.21 Å), 13.9 Y–Cu (2.94 Å), 13.9 Y–Y (3.62 Å) and 7.0 Cu–Al (2.75 Å) bonds per nm², for the two new faces together.", "The slab is bare and stoichiometric. A learned potential (PET-OMat) chose its cut and starting positions, from which r²SCAN relaxed it. A reconstruction may have been missed, and no other thickness was tried.", "The values leave out spin–orbit coupling."], "values": {"surface_energy_J_per_m2": 1.41, "work_function_eV": 2.96, "tensile_surface_stress_averaged_over_directions_N_per_m": 0.7, "outer_atoms_move_out_from_slab_middle_A": {"Y": -0.12}}, "structure": {"cell": {"a": 6.968, "c": 4.129}, "sites": [["Y", "3f", 0.4176, 0, 0], ["Ir", "1a", 0, 0, 0], ["Cu", "2d", "1/3", "2/3", 0.5], ["Al", "3g", 0.7695, 0, 0.5]], "relaxed_in": "r²SCAN", "starting_structure": "a calculated one from the Open Quantum Materials Database", "slab": {"atoms": 27, "thickness_A": 18.1, "surface_cell": {"a": 4.13, "b": 6.97, "gamma": 90.0}}}, "ground_state": {"method": "r²SCAN", "program": "dft", "energy_above_hull_meV_per_atom": 38, "magnetic_order": "none"}, "run_times": {"this_property": ["The learned potential PET-OMat, first guess at the structure, which DFT may not use (9 atoms): 7 s on 4 vCPUs (AMD EPYC).", "The learned potential PET-OMat, screening and relaxations of candidate slabs, 3 runs (at most 112 atoms): from 19 s (1 face) to 3.9 min (11 faces) on 16 vCPUs, summing to 4.7 min.", "r²SCAN relaxation in a fixed cell, 3 runs (27 atoms, cell with vacuum): from 32 s (36 k-points, 5 steps) to 65 s (54 k-points, 4 steps) on 16 vCPUs (Intel Xeon), summing to 2.4 min.", "r²SCAN single point, 3 runs (27 atoms, cell with vacuum): from 23 s (70 k-points) to 75 s (112 k-points) on 16 vCPUs, summing to 2.2 min.", "r²SCAN single point, 3 runs (9 atoms): from 51 s (1,024 k-points) to 2.9 min (1,330 k-points) on 4 vCPUs (Intel Xeon), summing to 6.4 min.", "Together these used 2.9 vCPU-hours.", "These runs were for 3 cuts of its faces together."]}}